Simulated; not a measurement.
{"formula": "BaCrSi4O10", "space_group": "P4/ncc", "property": "refractive index and optical absorption", "method": {"name": "r²SCAN+U by independent particles, moved to HSE06's gap, without excitons, local fields, phonons or spin–orbit coupling", "program": "dft", "known_error": "We have no test on magnets, and in our tests on 54 other crystals with direct gaps over 1.2 eV, it missed the refractive index measured below the gap by 3% on average."}, "notes": ["In a magnet one shift for all transitions is crude, and those within an ion's own shell, which colour many such crystals, are missing.", "The onsets share the error of HSE06's gap. In our tests on 44 magnetic insulators of 3d metals, HSE06 missed the measured gap, mostly an edge of absorption, by 0.7 eV on average, and was usually too wide.", "The remaining notes are on the crystal's structure and ground state.", "In our tests on oxides, the gap in r²SCAN with a U missed measured ones by 0.5 eV on average, and was about as often too wide as too narrow.", "r²SCAN+U can choose the wrong magnetic order, or give one to a crystal that really has none."], "caution": "The crystal's structure or ground state is in some doubt; see the notes after the results.", "values": {"refractive_index_at_long_wavelengths": 1.6, "electronic_permittivity": 2.58, "refractive_index_at_589_nm": 1.62, "refractive_index_at_589_nm_by_polarisation": {"across c": 1.61, "along c": 1.63}, "birefringence_at_long_wavelengths": 0.013, "birefringence_at_589_nm": 0.016, "abbe_number": 58, "onset_of_direct_absorption_at_1_per_μm_eV": 4.92, "onset_above_band_gap_eV": 0.66, "onset_of_direct_absorption_at_10_per_μm_eV": 5.76, "direct_absorption_at_589_nm_per_μm": 0, "efficiency_of_an_ideal_solar_cell_0.5_μm_thick_by_direct_absorption_percent": 0.0}, "structure": {"origin_choice": 2, "cell": {"a": 7.546, "c": 16.19}, "sites": [["Ba", "4b", 0.75, 0.25, 0], ["Cr", "4c", 0.25, 0.25, 0.0924], ["Si", "16g", 0.0174, 0.0664, 0.3456], ["O", "8f", 0.5285, 0.4715, 0.25], ["O", "16g", 0.0035, 0.2206, 0.8631], ["O", "16g", 0.0235, 0.1139, 0.0903]], "relaxed_in": "r²SCAN+U (U = 1 eV on Cr)", "starting_structure": "a measured one from the Crystallography Open Database"}, "ground_state": {"method": "r²SCAN+U", "program": "dft", "energy_above_hull_meV_per_atom": 6, "magnetic_order": "antiferromagnetic", "kind_of_order_is_decided_in_this_method": false}, "notes_on_the_results": {"notes": ["Every transition is moved up by 1.09 eV, which makes the least direct gap 4.26 eV, as in HSE06. That is also its band gap.", "The transition across r²SCAN+U's least direct gap, at Γ, is forbidden or nearly so: its Kane energy 2|p|²/m is under 0.01 eV. No transition at that point up to 3.0 eV higher has a mean Kane energy of 1 eV.", "Direct absorption that is under 1 per μm, but can still matter in a thick piece, begins at the least direct gap of 4.26 eV.", "Some polarisation reaches 1 per μm at 4.75 eV, and at 5.17 eV all of them do, a spread of 0.42 eV. By axis, it is first reached at 5.17 eV across c and 4.75 eV along c.", "Up to 11 eV, the mean ε₂, smoothed, has peaks of 0.53 at 5.8 eV, 0.48 at 6.3 eV, 0.68 at 7.8 eV and 1.7 at 9.2 eV.", "The remaining notes are on the crystal's structure and ground state.", "The magnetic order is undecided, since the lowest states are too close to rank with confidence.", "The gap depends on the order: in r²SCAN+U and on the same k-points, another state, with a net moment of 4.0 μB per formula unit, has a gap that is 0.21 eV narrower."]}, "run_times": {"this_property": ["HSE06 single point with band energies (64 atoms, 8 k-points, bands at 3 k-points, spin-polarised): 2.7 min on 32 vCPUs (AMD EPYC).", "r²SCAN+U single point with independent-particle optics, 2 runs (64 atoms, 75 k-points, spin-polarised): 3.8 min (1 k-point for the optics, 141 empty bands) and 61 min (234 empty bands) on 16 vCPUs (AMD EPYC).", "Together these used 19 vCPU-hours."]}}